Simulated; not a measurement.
{"formula": "K2Na2ThSe4", "space_group": "C2/m", "property": "relaxed structure and formation energy", "method": {"name": "r²SCAN+rVV10", "program": "our DFT code"}, "notes": ["A learned potential took the relaxation's first steps, and DFT finished it. No distortion of lower symmetry was looked for, except any that an order of spins or orbitals brings, so the crystal may be unstable against one.", "The values with spin–orbit coupling rest on a further run, with no atom moved. All the others leave it out. In our tests on ThN and ThTe, the coupling raised the formation energy by 0.01 eV per atom in our DFT code, but by 0.06 and 0.03 in VASP.", "The hull is built from a list of measured and predicted phases of these elements, in the same method. Most of those were relaxed by a learned potential and then loosely by DFT, which in a few left the potential's cell as it was.", "In our tests the cohesive energies of Th to Cm missed by up to 1 eV per atom.", "A label such as Se1 counts that element's sites, in the structure's order.", "The formation energy is relative to bcc K, bcc Na, fcc Th and trigonal Se.", "Our list of phases has no other structure of this formula, so none was compared.", "Thorium has no stable isotope, so this crystal is radioactive.", "The gap in r²SCAN+rVV10 is typically 20 to 30% too narrow, by our tests."], "structure": {"cell": {"a": 15.258, "b": 4.451, "c": 11.037, "beta": 127.64}, "sites": [["K", "4i", 0.175, 0, 0.7909], ["Na", "4i", 0.3494, 0, 0.6205], ["Th", "2a", 0, 0, 0], ["Se", "4i", 0.2173, 0, 0.2929], ["Se", "4i", 0.4302, 0, 0.103]], "relaxed_in": "r²SCAN+rVV10", "before_relaxation": {"source": "a calculated one from the Alexandria database", "space_group": "C2/m", "cell": {"a": 15.597, "b": 4.494, "c": 11.058, "beta": 127.02}, "sites": [["K", "4i", 0.181, 0, 0.7973], ["Na", "4i", 0.3497, 0, 0.6195], ["Th", "2a", 0, 0, 0], ["Se", "4i", 0.2129, 0, 0.2884], ["Se", "4i", 0.4334, 0, 0.1057]]}}, "values": {"formation_energy_eV_per_atom": -1.596, "energy_above_hull_meV_per_atom": 56, "cohesive_energy_eV_per_atom": 3.96, "band_gap_eV": 2.62, "gap_is_direct": false, "least_direct_gap_eV": 2.66, "density_g_per_cm3": 3.76, "volume_Å3_per_atom": 32.98, "magnetic_order": "none", "formation_energy_with_spin_orbit_eV_per_atom": -1.596, "band_gap_with_spin_orbit_eV": 2.57, "least_direct_gap_with_spin_orbit_eV": 2.62, "dimensions_of_bonding": 3, "is_polar": false, "nearest_neighbours_Å": {"Na–Se": 2.84, "Th–Se": 2.89, "K–Se": 3.22}, "neighbours": {"K": "5 Se (2 at 3.22, 1 at 3.26 and 2 at 3.35 Å) [KSe₅ square pyramid]", "Na": "4 Se (3 at 2.84 and 1 at 2.87 Å) [NaSe₄, with angles of 94, 103, 108 and 144°]", "Th": "6 Se (2 at 2.89 and 4 at 2.98 Å) [ThSe₆ octahedron, angles 83 to 97°]", "Se1": "3 Na (2 at 2.84 and 1 at 2.87 Å), 1 Th at 2.89 Å and 2 K at 3.22 Å", "Se2": "1 Na at 2.84 Å, 2 Th at 2.98 Å and 3 K (1 at 3.26 and 2 at 3.35 Å)"}, "shortest_distances_of_other_pairs_Å": {"Na–Na": 3.37}, "lowest_mixture_of_other_formulas": [{"formula": "K2ThSe3", "space_group": "C2/m", "share_of_atoms": 0.667, "formation_energy_eV_per_atom": -1.852, "structure_is_from": "Alexandria"}, {"formula": "Na2Se", "space_group": "Fm-3m", "share_of_atoms": 0.333, "formation_energy_eV_per_atom": -1.253, "structure_is_from": "the Materials Project"}], "energy_above_that_mixture_meV_per_atom": 56}, "notes_on_the_results": {"notes": ["Through its 4 Se, Na shares edges with 2 Na and 2 Th, and corners with 2 Na (Na–Se–Na 103°) and 1 Th. Through its 6 Se, Th shares edges with 4 Na and 2 Th, and corners with 2 Na. That count leaves out K.", "No moments survive from a start with parallel spins.", "The band gap is indirect, from Γ to the zone-boundary point k = (1, 0, 0). The least direct gap lies at the zone-boundary point k = (1, 0, −0.5). Here k is in the reciprocal axes of the conventional cell."], "on_the_method": {"known_error": "On compounds with a large volume per atom in our tests, it missed measured formation enthalpies by 0.06 eV per atom and volumes by 1.7% on average. Its competing phases and elements may have used any of our builds. Put on one zero, their energies agreed within 0.13 meV per atom in nine of ten, but about one magnetic run in fifty ended in another state."}}, "run_times": {"relaxation_and_ground_state": ["The learned potential PET-MAD, first guess at the structure, which DFT may not use (9 atoms): 12 s on 4 vCPUs (Intel Xeon).", "Our DFT code, r²SCAN+rVV10 single point, 3 runs (9 atoms): from 9 s (24 k-points) to 19 s (135 k-points) on 4 vCPUs (Intel Xeon), summing to 44 s.", "Our DFT code, r²SCAN+rVV10 relaxation (9 atoms, 30 k-points, 6 steps): 23 s on 4 vCPUs (Intel Xeon).", "Our DFT code, r²SCAN+rVV10 single point with band energies (9 atoms, 30 k-points, bands at 87 k-points): 12 s on 16 vCPUs (Intel Xeon).", "Our DFT code, r²SCAN+rVV10 single point with band energies, 2 runs (9 atoms, 30 k-points): 14 s (bands at 11 k-points) and 16 s (bands at 26 k-points) on 4 vCPUs (Intel Xeon).", "Our DFT code, r²SCAN+rVV10+SOC single point with band energies (9 atoms, 24 k-points, bands at 10 k-points): 14 s on 16 vCPUs (Intel Xeon).", "Together these used 14 vCPU-minutes."]}}